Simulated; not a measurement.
{"material": "amorphous SiO₂/largely crystalline HfO₂ with an oxide layer of Ra", "family": "dipole layers between amorphous silica and largely crystalline hafnia", "design": {"dopant": "Ra", "codopant": null, "share": 50}, "added_cations_1e14_per_cm2": {"Ra": 7.26}, "method": "Learned potentials made this structure. NEP89 quenched the two films, and PET-MAD relaxed them, and then, with every mass set to 25 u, melted the middle of the stack at 5000 K, held it at 3200 K for 4.5 ps, cooled it to 1400 K in 9 ps and then to 100 K, and relaxed it. r²SCAN at 500 eV (PAW, Γ point, dipole correction) then relaxed it for up to 12 steps, towards 0.12 eV/Å. Atoms tagged 0 stayed where the potentials put them, and those tagged 2 moved as one body. The undoped stacks' and crystalline oxides' values were calculated beforehand in the DFT code, with the same PAW files. A threshold shift is the vacuum step of a blank, which is the same stack with a layer of HfO₂, less this stack's.", "check_against_measurements": "This method missed its check: for six elements, differences between mean shifts were 0.32 V off, where 0.25 was allowed and predicting no change gives 0.44. That supports a large change's direction, and not its size. The other quantities are unchecked. No measured shift was compared for Ra.", "limits": "There is no silicon channel, gate metal or fixed charge, and the layer was put at the interface by hand. The potentials have no explicit long-range electrostatics. PET-MAD's energies favour large dipoles more than r²SCAN's do, so it probably exaggerates differences between layers. The slab's free faces can set its gap. The melt's height is fixed by an assumed volume for each oxide, which the added thickness mostly repeats.", "note": "This is one small glass. Its step scatters from glass to glass by 0.6 to 1.2 V, depending on the layer, so only the mean of many is a prediction. A state's shares are as the DFT code divides it among the atoms, and another division would give other shares.", "zero_of_the_shifts": "The blank only adds HfO₂ to HfO₂, which should shift nothing, yet its vacuum step lies 0.26 ± 0.05 V from that of the stack with no layer, for an unknown cause. So the zero of these shifts is unsure by about that much, and those from the blank were mostly more negative than the measured ones.", "threshold_shift_of_all_cells_V": {"mean": -1.057, "standard_error": 0.083, "cells": 127, "mean_from_the_stack_with_no_layer": -0.793}, "r2SCAN": {"vacuum_step_hafnia_less_silica_eV": 0.193, "slab_gap_eV": 3.379, "highest_filled_state_shares": {"Si": 0.0, "O": 0.94, "Hf": 0.02, "Ra": 0.04}, "lowest_empty_state_shares": {"Si": 0.09, "O": 0.61, "Hf": 0.04, "Ra": 0.25}, "threshold_shift_V": -1.566, "largest_force_left_eV_per_angstrom": 0.113, "dopants": {"Ra": {"effective_coordination_number": 5.77, "oxygen_bond_angstrom": 2.799, "share_of_its_oxygens_on_Si": 0.3, "share_of_its_oxygens_on_Hf": 0.73}}, "Si_O_Si_bridges": 46, "oxygens_on_one_Si": 4, "O_O_bonds": 0}, "structure_from_the_learned_potentials": {"cell_angstrom": [10.5, 10.5, 30.0], "elements": "Si Si Si O Si O Si O O O O Si Si Si Si O O Si O Si Si O O Si O Si O O Si O O Si O Si O Si Si O Si Si Si O O O O O O O O Si O O O O Si O O O O O O O O O O O O O O O O O O Hf Hf O O O O O O O O O Hf O O O O O O O O Hf O O O Hf O Hf O O Hf O Hf Hf Hf O O O Hf O O Hf Hf O O Hf O O Hf Hf O O O Hf Hf O O Hf Hf O Hf O O O O Hf Hf O O Hf O O O Ra O O O Ra Ra Ra Ra Ra O O Ra Ra O O", "tags": "1011110001110111010111011010011010000100011100000101010010010000010101112111121121112221222121112212112211222222221122221121211112112121121212211111111111111111", "positions_angstrom": [[2.855, 6.408, 11.507], [4.583, 10.281, 6.186], [5.639, 6.116, 11.01], [0.71, 0.654, 11.175], [9.445, 9.029, 13.456], [8.369, 4.045, 10.119], [7.96, 3.932, 8.572], [3.571, 0.845, 5.428], [2.392, 4.998, 7.69], [2.274, 2.226, 12.346], [5.87, 7.011, 9.705], [8.503, 6.539, 11.911], [2.43, 1.911, 5.945], [2.283, 0.799, 11.475], [4.698, 3.199, 10.469], [3.08, 0.79, 10.066], [4.439, 0.126, 7.789], [1.93, 3.615, 11.507], [9.932, 1.533, 7.444], [9.298, 3.796, 11.405], [9.934, 10.302, 10.714], [4.411, 6.536, 12.012], [4.771, 2.489, 8.967], [2.155, 8.761, 13.297], [5.439, 4.641, 10.46], [3.667, 1.329, 8.59], [3.028, 6.398, 9.898], [2.744, 3.464, 5.517], [8.448, 7.494, 6.743], [0.052, 8.999, 9.998], [2.687, 10.18, 12.591], [3.612, 7.319, 6.473], [2.137, 5.088, 12.198], [7.721, 10.218, 6.004], [0.664, 5.128, 5.824], [2.115, 6.365, 8.522], [6.062, 6.389, 8.211], [8.549, 2.78, 12.35], [2.249, 4.91, 6.065], [8.604, 1.15, 8.298], [9.87, 1.815, 5.84], [3.074, 3.573, 10.394], [0.564, 8.987, 13.727], [8.856, 7.131, 10.473], [9.361, 3.34, 5.503], [0.924, 1.578, 5.376], [7.606, 2.42, 8.113], [9.434, 7.773, 8.021], [8.337, 8.736, 5.702], [10.025, 7.57, 9.45], [4.711, 6.505, 7.351], [5.272, 2.546, 11.819], [7.852, 10.403, 7.617], [9.168, 9.898, 12.099], [9.651, 4.77, 6.247], [9.295, 4.494, 7.819], [0.671, 6.457, 9.278], [6.132, 10.405, 5.659], [3.072, 6.178, 5.417], [8.86, 7.542, 13.138], [4.128, 8.732, 5.887], [7.008, 7.414, 7.437], [8.808, 6.131, 5.912], [6.715, 4.896, 8.201], [2.352, 7.602, 7.483], [8.811, 9.631, 14.776], [8.712, 0.802, 5.261], [2.031, 7.659, 12.086], [2.51, 1.845, 7.572], [8.984, 0.738, 9.818], [6.913, 6.264, 12.011], [0.377, 3.471, 11.069], [8.55, 1.575, 24.666], [3.007, 7.186, 20.618], [0.316, 2.245, 17.343], [6.762, 10.036, 19.878], [4.673, 8.401, 21.024], [8.52, 3.326, 22.711], [5.834, 9.987, 14.871], [9.818, 1.423, 20.965], [0.865, 8.561, 24.739], [0.568, 3.33, 15.747], [7.333, 4.708, 20.519], [4.764, 1.744, 20.971], [4.674, 5.063, 23.195], [8.553, 8.568, 24.675], [8.517, 10.315, 22.719], [9.091, 1.375, 16.675], [5.794, 3.317, 22.899], [3.304, 1.568, 24.678], [8.523, 6.826, 22.71], [7.301, 2.073, 20.102], [0.55, 6.82, 22.91], [6.554, 3.162, 13.552], [7.595, 4.582, 14.38], [4.551, 5.186, 21.074], [3.305, 8.559, 24.666], [7.264, 6.817, 24.292], [5.11, 3.37, 14.867], [9.93, 5.072, 23.197], [9.831, 5.038, 21.016], [9.279, 9.562, 18.593], [7.258, 3.321, 24.292], [3.271, 6.797, 22.718], [8.25, 7.936, 17.861], [5.694, 1.143, 19.11], [9.93, 8.566, 23.208], [3.264, 10.32, 22.721], [3.265, 3.308, 22.712], [3.303, 5.054, 24.672], [9.93, 1.569, 23.204], [0.863, 1.57, 24.734], [0.86, 5.069, 24.73], [7.261, 10.319, 24.3], [5.353, 8.576, 19.146], [6.967, 7.251, 19.331], [0.542, 3.319, 22.913], [2.015, 10.315, 24.309], [6.114, 8.564, 24.723], [0.543, 10.316, 22.926], [8.837, 3.213, 20.559], [8.35, 6.541, 20.663], [6.109, 5.068, 24.721], [6.214, 1.301, 17.184], [8.55, 5.076, 24.662], [0.423, 5.108, 18.977], [8.66, 10.218, 20.426], [7.387, 1.722, 14.6], [5.177, 3.2, 18.767], [2.013, 6.811, 24.302], [5.596, 3.64, 20.653], [1.515, 3.36, 18.606], [4.673, 1.568, 23.201], [9.244, 8.46, 21.073], [6.111, 1.574, 24.725], [1.862, 8.673, 20.158], [9.429, 6.591, 18.975], [4.681, 8.563, 23.199], [7.338, 0.193, 15.928], [5.789, 10.318, 22.915], [6.596, 8.924, 17.264], [2.014, 3.315, 24.3], [5.796, 6.813, 22.901], [3.923, 7.255, 18.668], [9.436, 5.255, 12.162], [3.887, 1.125, 15.358], [1.98, 5.642, 19.983], [9.482, 3.524, 18.681], [4.288, 10.28, 18.744], [5.756, 7.513, 14.823], [2.247, 0.86, 20.436], [3.456, 4.82, 17.601], [7.383, 3.755, 16.863], [10.075, 1.64, 14.078], [1.055, 5.964, 17.306], [1.636, 0.822, 17.142], [1.335, 8.752, 17.615], [10.393, 5.74, 14.935], [8.481, 6.901, 16.271], [3.009, 8.308, 14.54]]}, "structure_after_r2SCAN": {"cell_angstrom": [10.5, 10.5, 30.0], "elements": "Si Si Si O Si O Si O O O O Si Si Si Si O O Si O Si Si O O Si O Si O O Si O O Si O Si O Si Si O Si Si Si O O O O O O O O Si O O O O Si O O O O O O O O O O O O O O O O O O Hf Hf O O O O O O O O O Hf O O O O O O O O Hf O O O Hf O Hf O O Hf O Hf Hf Hf O O O Hf O O Hf Hf O O Hf O O Hf Hf O O O Hf Hf O O Hf Hf O Hf O O O O Hf Hf O O Hf O O O Ra O O O Ra Ra Ra Ra Ra O O Ra Ra O O", "tags": "1011110001110111010111011010011010000100011100000101010010010000010101112111121121112221222121112212112211222222221122221121211112112121121212211111111111111111", "positions_angstrom": [[2.852, 6.378, 11.506], [4.583, 10.281, 6.186], [5.636, 6.088, 11.012], [0.666, 0.604, 11.213], [9.411, 8.952, 13.374], [8.352, 4.034, 10.108], [7.96, 3.932, 8.572], [3.571, 0.845, 5.428], [2.392, 4.998, 7.69], [2.236, 2.212, 12.3], [5.848, 6.997, 9.7], [8.52, 6.456, 11.893], [2.43, 1.911, 5.945], [2.253, 0.78, 11.459], [4.674, 3.197, 10.465], [3.03, 0.78, 10.025], [4.439, 0.126, 7.789], [1.903, 3.59, 11.456], [9.932, 1.533, 7.444], [9.283, 3.716, 11.387], [9.901, 10.261, 10.716], [4.407, 6.472, 12.007], [4.771, 2.489, 8.967], [2.124, 8.771, 13.257], [5.443, 4.622, 10.435], [3.667, 1.329, 8.59], [3.019, 6.397, 9.886], [2.744, 3.464, 5.517], [8.448, 7.494, 6.743], [0.045, 8.98, 9.972], [2.72, 10.152, 12.525], [3.612, 7.319, 6.473], [2.107, 5.055, 12.164], [7.721, 10.218, 6.004], [0.664, 5.128, 5.824], [2.115, 6.365, 8.522], [6.062, 6.389, 8.211], [8.539, 2.688, 12.303], [2.249, 4.91, 6.065], [8.604, 1.15, 8.298], [9.87, 1.815, 5.84], [3.057, 3.572, 10.348], [0.523, 9.054, 13.534], [8.868, 7.062, 10.454], [9.361, 3.34, 5.503], [0.924, 1.578, 5.376], [7.606, 2.42, 8.113], [9.434, 7.773, 8.021], [8.337, 8.736, 5.702], [10.025, 7.545, 9.452], [4.711, 6.505, 7.351], [5.216, 2.518, 11.798], [7.852, 10.403, 7.617], [9.044, 9.805, 12.017], [9.651, 4.77, 6.247], [9.295, 4.494, 7.819], [0.661, 6.432, 9.24], [6.132, 10.405, 5.659], [3.072, 6.178, 5.417], [8.913, 7.428, 13.123], [4.128, 8.732, 5.887], [7.008, 7.414, 7.437], [8.808, 6.131, 5.912], [6.715, 4.896, 8.201], [2.352, 7.602, 7.483], [8.76, 9.52, 14.686], [8.712, 0.802, 5.261], [2.051, 7.639, 12.07], [2.51, 1.845, 7.572], [8.992, 0.724, 9.796], [6.923, 6.261, 11.979], [0.359, 3.435, 10.988], [8.694, 1.368, 24.605], [3.296, 6.809, 20.523], [0.383, 1.977, 17.264], [6.918, 9.89, 19.814], [4.91, 8.142, 20.957], [8.663, 3.119, 22.651], [5.876, 9.747, 14.852], [9.944, 1.241, 20.908], [1.009, 8.354, 24.679], [0.699, 3.051, 15.677], [7.49, 4.558, 20.469], [4.886, 1.553, 20.904], [4.818, 4.856, 23.135], [8.697, 8.36, 24.615], [8.661, 10.107, 22.659], [9.064, 1.269, 16.596], [5.938, 3.109, 22.839], [3.448, 1.36, 24.617], [8.666, 6.618, 22.65], [7.407, 1.952, 19.982], [0.693, 6.612, 22.85], [6.418, 3.048, 13.591], [7.396, 4.568, 14.308], [4.722, 5.004, 21.04], [3.449, 8.351, 24.605], [7.407, 6.609, 24.232], [4.956, 3.21, 14.867], [10.074, 4.864, 23.136], [10.014, 4.824, 20.952], [9.508, 9.463, 18.586], [7.402, 3.114, 24.231], [3.414, 6.59, 22.657], [8.536, 7.824, 17.835], [5.763, 0.932, 19.082], [10.074, 8.359, 23.148], [3.408, 10.113, 22.66], [3.409, 3.1, 22.652], [3.447, 4.847, 24.611], [10.074, 1.362, 23.144], [1.007, 1.362, 24.674], [1.004, 4.862, 24.669], [7.405, 10.111, 24.239], [5.556, 8.345, 19.089], [7.251, 7.124, 19.28], [0.686, 3.112, 22.853], [2.158, 10.107, 24.249], [6.258, 8.357, 24.663], [0.687, 10.109, 22.865], [8.969, 3.041, 20.471], [8.603, 6.356, 20.582], [6.253, 4.86, 24.661], [6.166, 1.116, 17.131], [8.694, 4.868, 24.602], [0.652, 4.873, 18.87], [8.809, 10.045, 20.38], [7.31, 1.623, 14.576], [5.267, 3.049, 18.713], [2.157, 6.604, 24.242], [5.749, 3.459, 20.56], [1.632, 3.078, 18.46], [4.817, 1.361, 23.141], [9.424, 8.287, 21.038], [6.255, 1.367, 24.664], [2.125, 8.287, 20.151], [9.716, 6.459, 18.915], [4.825, 8.355, 23.139], [7.306, 0.037, 15.898], [5.933, 10.11, 22.855], [6.853, 8.774, 17.241], [2.158, 3.108, 24.24], [5.939, 6.606, 22.84], [4.215, 6.965, 18.561], [9.43, 5.167, 12.15], [3.849, 0.745, 15.338], [2.196, 5.318, 19.902], [9.608, 3.36, 18.605], [4.417, 10.008, 18.676], [6.248, 7.206, 14.84], [2.321, 0.472, 20.365], [3.556, 4.394, 17.195], [7.434, 3.487, 16.898], [10.013, 1.472, 14.023], [1.236, 5.705, 17.181], [1.624, 0.504, 17.035], [1.831, 8.391, 17.566], [10.411, 5.484, 14.916], [8.638, 6.795, 16.212], [2.88, 8.413, 14.581]]}, "run_times": ["melt and quench of 2 cells with the learned potential PET-MAD, 64 runs (160 atoms): 1,939 to 7,159 s each on 4 vCPUs (AMD EPYC, Intel Xeon).", "r²SCAN relaxation, 127 runs (160 atoms): 325 to 2,593 s each on 16 vCPUs (AMD EPYC, Intel Xeon).", "HSE06 single point, 4 runs (160 atoms): 514 to 801 s each on 16 vCPUs (AMD EPYC, Intel Xeon)."]}